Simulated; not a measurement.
{"film": "amorphous In–Ga–Zn oxide (In:Ga:Zn = 1:4:1)", "defect": "one added H", "method": "Plane-wave PAW DFT in VASP 6.6.1, with the potentials In_d, Ga_d_GW, Zn, O and H, at 450 eV, in a periodic amorphous cell of about 72 metal atoms, made self-consistent at the one k-point (¼, ¼, ¼). Each run begins with a rough one in PBEsol, which in a charged cell gives a BRMIX warning, as it starts from neutral atoms. Every run is a single point at a structure that r²SCAN relaxed in our DFT code, in a cell that a learned potential had quenched. A defect's structure is a minimum from a search about one site. It needn't be the lowest there, nor its charge the stable one. The cell has one defect for about 100 O, and a uniform background cancels any charge. Its O are matched to the perfect film's by the least movement, which also names any vacant site, and a distance from the defect is from the nearest of that site and its H. r²SCAN and LAK are meta-GGAs, and HSE06 is a screened hybrid. A shift is a core electron's binding energy, as XPS sees it, less its element's mean in the perfect cell. An initial-state shift has no hole, and is that of the depth of r²SCAN's 1s level, for the metals too. A shift with the hole comes from the cost in total energy of taking an electron from one atom's O 1s, In 3d, Ga 2p or Zn 2p shell and out of the cell, while the valence electrons relax, without spin, and the atoms and the other core electrons are held. That cost less the 1s level's depth is set against its mean over eight O, or two atoms of that metal, drawn at random from the perfect cell, and the difference is added to the initial-state shift. A defect's cell is aligned with the perfect one on the levels of the half of the atoms that lie furthest from the defect. The atoms described are any hydroxyl's O, the nearest metal to any H on metal and, where electrons are trapped, the nearby metal or pair of metals whose spheres gain most s electrons in r²SCAN. Beside an H, those must also match the metals that hold the electrons in our DFT code. If that leaves no O or no metal, the most changed one is added, which is that within 4 Å whose 1s level the defect moves most, up or down. In, Ga and Zn count as bonded to O within 2.65, 2.35 and 2.5 Å, and to H within 2.45, 2.2 and 2.25, and H to O within 1.3.", "film's_making": "The film is modelled by 8 cubic, periodic and stoichiometric cells of 174 atoms, with no surface and no hydrogen of their own. A learned potential cooled each from a melt, at 10 K/ps from 1,900 to 700 K, at no pressure. r²SCAN relaxed the cells to zero pressure, though a cube keeps a shear stress of about 1 GPa, and aged them: it put a vacancy (neutral, and +2) or a proton at each O, or a hydride beside each metal atom, relaxed, undid that and relaxed again, and kept any form that was over 0.04 eV lower with no O–O or metal–metal bond. A wider search can still find lower ones. A sputtered or ALD film isn't made so, and its structure may differ.", "known_errors": "An initial-state shift can have the wrong sign beside a defect: in our first 450 or so defects, r²SCAN's hole added 0.4 to 1.0 eV at a hydroxyl, and took 0.3 to 1.0 eV from a metal with trapped electrons, 0.2 ± 0.1 from a hydride's metal and 0.1 ± 0.2 from an O beside a vacancy. Beside a charged defect that was alone, with no free carriers, the shifts would be roughly 0.2 eV higher for each positive charge and lower for each negative one, which can be 100% of them, and that isn't added. The few drawn atoms leave the zero of the shifts with a hole unsure by about 0.04 eV, or 8% of a shift of 0.5 eV. In five defects' cells, a cutoff of 600 eV or four k-points moved r²SCAN's shifts by at most 0.01 eV, or 2% of their mean size. Between gases, such shifts were within about 5% of those of PySCF with all electrons, though each metal had only two or three gases. No larger cell was tried, and no second code has repeated a film.", "lab_check": "Against hydroxyls' measured O 1s shifts in eight crystalline hydroxides and oxyhydroxides, r²SCAN's were 14% (0.16 eV) off on average, mostly too small, which passes our bar of 25%. LAK's and HSE06's were 12% off. In amorphous InGaZnO₄, ZnGa₂O₄ and ZnAl₂O₄, seven separations of O 1s from a metal's line, less the same in that metal's own oxide, were 92% (0.23 eV) off in r²SCAN, which misses that bar, though the sources themselves scatter by 0.1 to 0.3 eV. The shifts of metal–metal bonds in GaSe and InSe had the right sign and were 33% too small, but are too few for a test. No shift at a vacancy or a hydride was checked.", "series": "XPS shifts: added H atoms in amorphous In–Ga–Zn oxide (In:Ga:Zn = 1:4:1)", "cell": {"name": "cell 4, site 112", "atoms_with_no_defect": "In12 Ga48 Zn12 O102", "side_Å": 12.87, "film's_density_g/cm³": 5.53}, "charge": "−1", "hydrogen_is": "H on metal", "atoms_within_4_Å_of_the_defect_or_described_below,_by_their_numbers_in_this_cell,_xyz_in_Å": "H 174: 0.00 0.00 0.00; Ga 31: -1.37 0.67 0.71; Zn 68: -0.56 -0.85 -1.56; O 135: -2.26 -0.90 0.13; O 90: -0.19 2.42 0.42; O 120: 0.76 0.46 -2.43; Zn 66: 0.31 2.11 -1.48; O 85: -0.93 0.59 2.55; O 163: 2.39 -1.23 -1.07; O 168: -2.05 0.43 -2.08; Ga 53: -0.28 -1.07 2.93; Ga 35: 1.33 2.64 1.56; O 124: -0.40 -2.74 -1.95; O 96: 2.50 1.27 1.96; O 144: -2.77 1.95 0.64; O 154: 1.55 -1.29 2.82; O 112: -0.99 -2.60 2.26; In 1: 3.05 0.54 -1.85; Zn 69: -2.35 -2.67 0.87; Ga 38: -3.50 -0.53 -1.33; O 98: 2.24 2.67 -1.94", "about_this_form": ["This form came from a search for H on metal, which usually isn't the lowest at this charge: in r²SCAN a hydroxyl beside a metal–metal bond is often lower."], "atoms": [{"line": "O 1s of atom 135", "is": "the most changed O within 4 Å", "neighbours_(and_how_many_O_each_metal_has)": "Ga at 1.90 Å (4 O), Zn at 1.92 Å (4 O), Ga at 1.95 Å (5 O), Zn at 2.40 Å (4 O)", "from_the_defect_Å": 2.44, "in_the_perfect_film": "Ga at 1.87 Å (4 O), Zn at 2.02 Å (4 O), Ga at 2.15 Å (5 O), Zn at 2.20 Å (4 O)", "moved_from_there_Å": 0.41, "initial-state_shift_in_r²SCAN_eV": -0.41, "of_which_the_change_from_the_perfect_film_eV": -0.78, "shift_with_the_hole_eV": {"r²SCAN": -0.5, "LAK": -0.52, "HSE06": -0.51}}, {"line": "Ga 2p of atom 31", "is": "the nearest metal to an H on metal", "neighbours": "O at 1.90, 1.90, 1.90 and 2.14 Å; H at 1.68 Å; nearest metal Zn at 2.85 Å", "from_the_defect_Å": 1.68, "in_the_perfect_film": "O at 1.86, 1.87, 1.87 and 1.87 Å; nearest metal Ga at 3.11 Å", "moved_from_there_Å": 0.27, "initial-state_shift_in_r²SCAN_eV": 0.17, "of_which_the_change_from_the_perfect_film_eV": -0.18, "shift_with_the_hole_eV": {"r²SCAN": -0.04, "LAK": -0.02, "HSE06": -0.05}}], "other_atoms_within_4_Å": {"columns": "the atom (and its neighbours), its distance from the defect in Å, its initial-state shift in r²SCAN, and the change in that from the perfect film, in eV", "rows": ["Zn 68 (4 O and 1 H, was 4 O) 1.86 0.05 -0.08", "O 90 (Ga3Zn, was Ga2Zn) 2.47 0.73 0.28", "O 120 (InGaZn2) 2.58 -0.21 -0.04", "Zn 66 (4 O) 2.59 0.28 0.34", "O 85 (InGa2) 2.78 0.49 -0.11", "O 163 (In3) 2.89 -0.71 -0.01", "O 168 (Ga2Zn) 2.95 -0.36 -0.17", "Ga 53 (4 O) 3.13 0.39 -0.01", "Ga 35 (4 O) 3.34 0.29 0.17", "O 124 (In2Zn) 3.38 -0.47 -0.07", "O 96 (InGa2) 3.42 0.42 0.22", "O 144 (Ga3) 3.45 0.06 -0.41", "O 154 (Ga3) 3.47 0.62 0.04", "O 112 (Ga2Zn) 3.59 0.23 0.00", "In 1 (6 O) 3.61 0.45 0.02", "Zn 69 (4 O) 3.66 -0.08 -0.32", "Ga 38 (5 O) 3.78 -0.42 -0.41", "O 98 (InGa2Zn) 3.99 0.74 0.05"]}, "initial-state_shifts_in_r²SCAN_of_the_cell's_102_O": {"mean_change_from_the_perfect_film_of_the_12_within_4_Å_eV": -0.08, "greatest_eV": {"here": 0.94, "at_the_same_sites_in_the_perfect_film": 0.89}, "number_over_+0.8_eV": {"here": 4, "at_the_same_sites_in_the_perfect_film": 3}}, "rough_addition_to_the_shifts_beside_the_defect_if_it_were_alone,_with_no_background_or_free_carriers,_as_a_point_charge_in_the_film's_calculated_static_permittivity_eV": -0.22, "mean_seconds_for_one_hole_on_16_vCPUs,_with_the_last_two_starting_from_r²SCAN's_orbitals": {"the start in PBEsol": 232, "r²SCAN": 355, "LAK": 344, "HSE06": 2444}, "run_times": ["r²SCAN ground state, with core levels and field gradients, in VASP, 2 runs (174 to 175 atoms): 803 to 909 s each on 16 vCPUs (AMD EPYC, Intel Xeon).", "single points with a core hole in r²SCAN, then LAK, then HSE06, in VASP, 2 runs (175 atoms): 2,934 to 3,820 s each on 16 vCPUs (Intel Xeon).", "LAK ground state, with core levels and field gradients, in VASP (175 atoms): 821 s on 16 vCPUs (AMD EPYC).", "HSE06 ground state, with core levels and field gradients, in VASP (175 atoms): 3,386 s on 16 vCPUs (AMD EPYC)."]}